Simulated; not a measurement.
{"formula": "Zn3P2", "space_group": "P4_2/nmc", "property": "sound speeds, the Debye temperature, and rough estimates of the thermal conductivity", "method": {"name": "Christoffel's equation for sound, starting from the crystal as relaxed in r²SCAN+rVV10", "program": "dft", "run_in": "r²SCAN+rVV10", "by_quantity": ["Debye temperature, longitudinal speed of sound, transverse speed of sound: r²SCAN+rVV10, from the elastic constants"], "in_general": "The elastic constants, from strained cells in the ground state's own method, give the speeds and the Debye temperature. Cahill's model gives the conductivity of a glass, and Slack's formula a rough one for the crystal, with no scattering calculated and the anharmonicity guessed from Poisson's ratio. In our test on 51 measured crystals, with r²SCAN's elastic constants, Slack's was typically off by a factor of 2.6, either way. The ground state's own program gives the stresses. Our own scripts fit the elastic constants to them, and apply the published formulas."}, "structure": {"origin_choice": 2, "cell": {"a": 7.998, "c": 11.288}, "sites": [["Zn", "8g", 0.25, 0.032, 0.1347], ["Zn", "8g", 0.25, 0.5029, 0.3963], ["Zn", "8g", 0.25, 0.5322, 0.8575], ["P", "4c", 0.75, 0.25, 0.0029], ["P", "4d", 0.25, 0.25, 0.4957], ["P", "8f", 0.0035, 0.9965, 0.25]], "relaxed_in": "r²SCAN+rVV10", "starting_structure": "a measured one from the Crystallography Open Database"}, "values": {"longitudinal_sound_speed_of_a_polycrystal_in_km/s": 5.22, "shear_sound_speed_of_a_polycrystal_in_km/s": 2.88, "Debye_mean_of_the_sound_speeds_in_km/s": 3.2, "highest_sound_speed_in_any_direction_in_km/s": 5.47, "lowest_sound_speed_in_any_direction_in_km/s": 2.51, "acoustic_impedance_of_a_polycrystal_in_MRayl": 24.8, "Debye_temperature_from_the_elastic_constants_in_K": 363, "least_lattice_thermal_conductivity_at_300_K_by_Cahill's_model_in_W/(m_K)": 0.81, "lattice_thermal_conductivity_at_300_K_by_Slack's_formula_in_W/(m_K)": 2.1}, "notes_on_the_results": {"notes": ["Sound, from the elastic constants by the DFT code's r²SCAN+rVV10: in a polycrystal 5.22 km/s lengthwise and 2.88 in shear, from a bulk modulus of 76.8 GPa, a shear modulus of 39.5 GPa and a density of 4.75 g/cm³. Its acoustic impedance is 24.8 MRayl.", "The three waves' speeds in km/s are 5.46, 3.06 and 2.51 along a; 4.93, 3.06 and 3.06 along c. Over all directions they range from 2.51 to 5.47.", "Debye temperature: 363 K, from a mean speed of 3.20 km/s, which is over the single crystal's directions and weights the slowest waves most.", "Cahill's model gives 0.81 W/(m K) at 300 K for the conductivity that its lattice would have as a glass, which is roughly the least that it could have.", "Slack's formula gives 2.1 W/(m K) at 300 K, for 40 atoms in the primitive cell and a Grüneisen parameter of 1.66, which is only guessed from Poisson's ratio, 0.28. No scattering of phonons was calculated."]}, "run_times": {"this_calculation": ["r²SCAN+rVV10 relaxation in a fixed cell for the elastic constants, 5 runs (40 atoms, 72 k-points): from 53 s (2 steps) to 6.6 min (7 steps) on 16 vCPUs, summing to 15 min.", "r²SCAN+rVV10 single point for the elastic constants (40 atoms, 72 k-points): 18 s on 16 vCPUs (AMD EPYC).", "Together these used 4.0 vCPU-hours."]}}